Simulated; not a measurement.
{"formula": "Sr2AuIn5", "space_group": "Cmcm", "property": "relaxed structure and formation energy", "method": {"name": "r²SCAN", "program": "dft", "known_error": "On alloys and other crystals with few anions or none in our tests, it missed measured formation enthalpies by 0.05 eV per atom and volumes by 1.5% on average. Its competing phases and elements may have used any of our builds. Put on one zero, their energies agreed within 0.13 meV per atom in nine of ten, but about one magnetic run in fifty ended in another state."}, "notes": ["A learned potential took the relaxation's first steps, and DFT finished it. No distortion of lower symmetry was looked for, except any that an order of spins or orbitals brings, so the crystal may be unstable against one.", "The values with spin–orbit coupling rest on a further run, with no atom moved. All the others leave it out.", "The hull is built from a list of measured and predicted phases of these elements, in the same method. Most of those were relaxed by a learned potential and then loosely by DFT, which in a few left the potential's cell as it was.", "In our tests the cohesive energies of 22 transition metals missed by 0.4 eV per atom on average, and a compound carries its elements' errors in proportion.", "The states at the Fermi level are averaged over about 0.1 eV.", "A label such as Sr1 counts that element's sites, in the structure's order.", "The formation energy is relative to fcc Sr (ferromagnetic in r²SCAN, unlike the real metal; the moments lower that metal by about 8 meV per Sr atom), fcc Au and tetragonal In.", "Our list of phases has no other structure of this formula, so none was compared."], "structure": {"cell": {"a": 4.78, "b": 18.418, "c": 10.229}, "sites": [["Sr", "4a", 0, 0, 0], ["Sr", "4c", 0, 0.1931, 0.25], ["Au", "4c", 0, 0.5561, 0.25], ["In", "4c", 0, 0.4094, 0.25], ["In", "8f", 0, 0.192, 0.6049], ["In", "8f", 0, 0.357, 0.5321]], "relaxed_in": "r²SCAN", "before_relaxation": {"source": "a calculated one from the Alexandria database", "space_group": "Cmcm", "cell": {"a": 4.77, "b": 18.569, "c": 10.445}, "sites": [["Sr", "4a", 0, 0, 0], ["Sr", "4c", 0, 0.1911, 0.25], ["Au", "4c", 0, 0.5547, 0.25], ["In", "4c", 0, 0.4068, 0.25], ["In", "8f", 0, 0.194, 0.605], ["In", "8f", 0, 0.3586, 0.5324]]}}, "values": {"formation_energy_eV_per_atom": -0.529, "energy_above_hull_meV_per_atom": 57, "cohesive_energy_eV_per_atom": 2.9, "band_gap_eV": 0.0, "states_at_fermi_level_per_eV_per_atom": 0.37, "unenhanced_sommerfeld_coefficient_mJ_per_K2_per_mol_of_atoms": 0.87, "density_g_per_cm3": 6.98, "volume_Å3_per_atom": 28.14, "magnetic_order": "none", "formation_energy_with_spin_orbit_eV_per_atom": -0.535, "band_gap_with_spin_orbit_eV": 0.0, "states_at_fermi_level_with_spin_orbit_per_eV_per_atom": 0.36, "dimensions_of_bonding": 3, "is_polar": false, "nearest_neighbours_Å": {"Au–In": 2.7, "In–In": 2.91, "Sr–In": 3.4}, "neighbours": {"Sr1": "10 In (4 at 3.57, 2 at 3.69 and 4 at 3.88 Å) and 4 Au at 3.65 Å", "Sr2": "11 In at 3.40 to 3.98 Å and 2 Au at 3.48 Å", "Au": "3 In (1 at 2.70 and 2 at 2.74 Å) and 6 Sr (2 at 3.48 and 4 at 3.65 Å)", "In1": "1 Au at 2.70 Å, 6 In (2 at 3.04 and 4 at 3.38 Å) and 5 Sr (4 at 3.88 and 1 at 3.98 Å) [distorted cuboctahedron]", "In2": "6 In at 2.91 to 3.38 Å and 4 Sr (2 at 3.52, 1 at 3.63 and 1 at 3.69 Å)", "In3": "1 Au at 2.74 Å, 4 In (2 at 2.91, 1 at 3.04 and 1 at 3.13 Å) and 4 Sr (2 at 3.40 and 2 at 3.57 Å)"}, "lowest_mixture_of_other_formulas": [{"formula": "SrAuIn3", "space_group": "I4mm", "share_of_atoms": 0.625, "formation_energy_eV_per_atom": -0.565, "structure_is_from": "the Materials Project"}, {"formula": "SrIn2", "space_group": "P6_3/mmc", "share_of_atoms": 0.375, "formation_energy_eV_per_atom": -0.621, "structure_is_from": "the Materials Project"}], "energy_above_that_mixture_meV_per_atom": 57}, "notes_on_the_results": {"notes": ["The relaxed crystal is itself among the listed phases, one from Alexandria.", "No moments survive from a start with parallel spins."]}, "run_times": {"relaxation_and_ground_state": ["The learned potential PET-MAD, first guess at the structure, which DFT may not use (16 atoms): 14 s on 4 vCPUs (AMD EPYC).", "r²SCAN single point, 2 runs (16 atoms): 38 s (80 k-points, light settings) and 47 s (24 k-points, spin-polarised) on 4 vCPUs (Intel Xeon).", "r²SCAN single point, 2 runs (16 atoms): 14 s (80 k-points, spin-polarised, light settings) and 16 s (270 k-points) on 16 vCPUs.", "r²SCAN relaxation (16 atoms, 80 k-points, 4 steps): 23 s on 16 vCPUs (Intel Xeon).", "r²SCAN single point with band energies (16 atoms, 120 k-points, bands at 118 k-points): 29 s on 16 vCPUs (AMD EPYC).", "r²SCAN single point with density of states (16 atoms, 48 k-points, 384-point k-mesh for the density of states): 18 s on 16 vCPUs (AMD EPYC).", "r²SCAN+SOC single point with density of states (16 atoms, 48 k-points, 384-point k-mesh for the density of states): 75 s on 16 vCPUs (Intel Xeon).", "Together these used 53 vCPU-minutes."]}}